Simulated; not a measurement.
{"property": "core-level binding energies and their shifts (XPS)", "surface": "bare wurtzite ZnO(10-10)", "species": "What this step leaves on the surface.", "step": "Further dissociation, on bare wurtzite ZnO(10-10): first AlMe₃ monomer dissociates at its bond to Me; and in this step the fragment gives Me to the face", "equation": "AlMe₂* → AlMe* + Me*", "notation": "A star marks what is bound to the surface. Me is methyl.", "molecules": ["AlMe₃, trimethylaluminium (TMA)"], "structure_from": "r²SCAN+rVV10 in our DFT code relaxed it, after a search with a learned potential. In that functional the step's energy is -0.08 eV, where a negative one is downhill. That doesn't show that the step occurs, and the product may have lower forms.", "series": ["Core levels after a step on several surfaces: first AlMe₃ monomer dissociates at its bond to Me; and in this step the fragment gives Me to the face, changing the surface", "Core levels after a step on bare wurtzite ZnO(10-10): first MMe₃ dissociates at its bond to Me; and in this step the fragment gives Me to the face, changing the central atom M", "Core levels after a step on bare wurtzite ZnO(10-10): AlMe₃ monomer loses one Me after another, the first as it arrives from the gas, changing the number of ligands already lost"], "slab": "The slab was cut from the bulk crystal, with 4 bilayers, of which the lowest 2 are held. Its back is bare and relaxed. Here its cell has 64 Zn, 64 O, Al, 3 C and 9 H in all, on 1.34 nm², which makes 0.75 of the added species per nm².", "definition": "A binding energy is the energy that takes one electron out of that atom's core shell, with the other electrons relaxed and the nuclei held, as in the main line of an X-ray photoelectron spectrum (XPS). It counts from the clean face's vacuum level, with the substrate's own lines held where they are on the clean face, as spectra are aligned in practice. A measured spectrum counts from the sample's Fermi level, and so lies several eV lower, so it's the distances between the lines here, the substrate's included, that compare with one. A shift is this line less the other, so that a positive one is a higher binding energy. Its initial-state part is the change in the depth of the shell's Kohn–Sham level without a hole, and its final-state part is the rest, which is negative where the hole is better screened. Satellites, multiplets and vibrations are left out.", "method": "Plane-wave PAW DFT in VASP 6.6.1, in r²SCAN, HSE06 and PBEsol, all on that one structure, with a cutoff of 450 eV, real-space projectors, Gaussian smearing of 0.05 eV, the Γ point, and the Coulomb kernel cut off across the vacuum. The PAW files are Zn, O, Al_GW, C and H. Each energy is the difference of two self-consistent total energies, with and without the hole (ΔSCF). The hole is spherical and has no spin, and the rest of the core is frozen. The runs have no spin. The electron leaves the slab. Our own classical correction turns the thin slab, with a hole in every cell, into a thick solid with one hole. It treats the hole as a charge in a layered dielectric (after Komsa and Pasquarello, Phys. Rev. Lett. 110, 095505, 2013), whose permittivity is the slab's own answer to a field in r²SCAN. With a hole the bands' fillings are held, with few or no empty bands, so VASP's warnings of too few bands and of their order are expected. The energy is minimised until a step gains under 3 meV, or for at most 16 steps (twice, if those still gain over 30), in PBEsol from the ground state's orbitals, and then in each other functional from the last one's. That aims at the state which grows out of the ground state, though where the hole pulls an empty level down, electrons can drift into it. Charges are Bader's, from critic2, and count the hole's own. They're only a rough guide to a shift, since a hole makes its atom's basin swell, and the border between two atoms of one element moves easily. So a species' gain of Bader electrons overstates what the hole draws from the slab, most of all where its atom is bonded to the surface. A bond here is a distance within about 0.4 Å of the sum of two covalent radii. For H that is 0.3 Å, so a line's fragment may be named without an H that bridges to the surface.", "scale": "The calculation gives only differences, so each functional is made to match one measured line of each element, which no shift depends on: Al 2p3/2 at 72.7 eV from the Fermi level in aluminium (as given by Preobrajenski et al., 2021), with HSE06 made to match r²SCAN on AlCl3 gas instead; C 1s at 290.84 eV in CH4 gas (as given by Wang and Chong, 2025); O 1s at 539.9 eV in H2O gas (as given by Ozaki et al., 2016); Zn 2p3/2 at 1021.8 eV from the Fermi level in zinc (as given by the X-Ray Data Booklet), with HSE06 made to match r²SCAN on ZnMe2 gas instead. ", "known_errors": "Our lab check was on OH, water and small molecules on oxides, half of them on TiO₂. r²SCAN missed 14 measured shifts between two lines of one element in one sample by 0.30 eV on average, or 11% of their mean size (HSE06 by 0.31 eV and PBEsol by 0.29 eV), and by 1.1 at most, and had the right sign in 14 of the 14 of 0.2 eV or more. It missed 4 distances between lines of unlike elements by 0.34 eV on average, or 0.16% (HSE06 by 0.26 eV and PBEsol by 0.53 eV), and by 0.5 at most. That met our own marks. It had no case like this one, with such a species on this sort of substrate, so these values' errors may be larger. The scale of Al and Zn is set in a metallic crystal, and carries over to other materials less well. On such scales r²SCAN's binding energies of gases were off from measurements by -0.1 to +0.1 eV for Sn, -1.2 to -0.3 eV for Ti, -1.1 to -0.3 eV for Cr, +0.3 to +0.4 eV for Fe and +0.2 to +0.9 eV for Co (at most 0.3%), and no other element was tested. A distance between such a line and another element's has that error too, and shifts between like compounds should be surer. On the molecules by which we chose the PAW files, r²SCAN's shifts differed on average from those of all-electron PySCF, whose whole core relaxes, by 0.15 eV for Al (6%; 6 molecules; 0.09 eV in the final-state part alone), 0.05 eV for C (1%; 10 molecules; 0.03 eV in the final-state part alone), 0.03 eV for O (2%; 8 molecules; 0.05 eV in the final-state part alone) and 0.14 eV for Zn (6%; 3 molecules; 0.29 eV in the final-state part alone). In tests on a few insulators and semiconductors, a line moved by 0.03 eV on average and 0.16 at most with the holes twice as far apart, at the same coverage (21 holes, in PBEsol); by 0.03 eV on average and 0.10 at most with a thicker slab (9 holes, in PBEsol); by 0.01 eV on average and 0.08 at most with a finer k-mesh (15 holes, in PBEsol); by 0.03 eV on average and 0.13 at most with a cutoff of 600 eV and exact projectors (9 holes, in r²SCAN). Between our thin slabs of one compound, the distance of the substrate's own lines from each other varies by up to about 0.4 eV (0.7 in SrTiO₃). No shift of a surface species from a free molecule was checked against measurements, and such a one also has the error of the face's vacuum level. The lines are for this coverage, and include the field of the species in the other cells. In three PBEsol tests outside metals, a quarter of the coverage moved a line by 0.14 to 0.37 eV, or 14 to 27% of the species' change to the vacuum level. A line also depends on its structure: bonds 0.02 Å shorter moved one molecule's Hf 4f by 0.22 eV.", "not_calculated": "The lines of 2 further sorts of atom in or beside the species.", "substrate": {"about": "Its own lines are of a hole on one atom near the clean slab's middle, which is only 5 Å under its outermost atoms, moved by their initial-state shifts to the mean of that element's atoms there.", "binding_energy_eV": {"Zn 2p3/2": {"r²SCAN": 1026.1, "HSE06": 1026.16, "PBEsol": 1026.03}, "O 1s": {"r²SCAN": 535.47, "HSE06": 535.37, "PBEsol": 535.62}}, "electronic_permittivity_in_the_slab's_middle_in_r²SCAN": 4.7, "change_of_the_vacuum_level_from_the_clean_face's_in_r²SCAN_eV": 0.26}, "lines": [{"line": "Al 2p3/2", "atom": "Al1", "which_is": "Al in CH3Al, bonded to C, and to 3 O of the surface", "atoms_like_it_with_itself": 1, "bond_lengths_ang": {"C": [1.98], "surface O": [1.76, 1.78, 1.83]}, "height_over_the_clean_face's_outermost_heavy_atom_ang": 0.4, "binding_energy_eV": {"r²SCAN": 78.41, "HSE06": 78.3, "PBEsol": 78.31}, "shifts": [{"from": "free AlMe3's Al bonded to 3 C", "eV": {"r²SCAN": -0.93, "HSE06": -1.0, "PBEsol": -1.01}, "initial-state_part_in_r²SCAN_eV": 0.53, "final-state_part_in_r²SCAN_eV": -1.46}], "in_r²SCAN": {"bader_charge_without_and_with_the_hole_e": [2.41, 2.72], "species'_gain_of_bader_electrons_with_the_hole": 0.35, "correction_for_the_hole's_images_already_included_eV": 2.48}}, {"line": "C 1s", "atom": "C2", "which_is": "C in CH3, bonded to 3 H, and to Zn of the surface", "atoms_like_it_with_itself": 2, "bond_lengths_ang": {"H": [1.09, 1.09, 1.09], "surface Zn": [1.95]}, "height_over_the_clean_face's_outermost_heavy_atom_ang": 2.2, "binding_energy_eV": {"r²SCAN": 287.71, "HSE06": 287.61, "PBEsol": 287.9}, "shifts": [{"from": "free AlMe3's C bonded to 3 H and Al", "eV": {"r²SCAN": -1.74, "HSE06": -1.87, "PBEsol": -1.65}, "initial-state_part_in_r²SCAN_eV": -0.1, "final-state_part_in_r²SCAN_eV": -1.64}], "in_r²SCAN": {"bader_charge_without_and_with_the_hole_e": [-0.38, -1.17], "species'_gain_of_bader_electrons_with_the_hole": 0.41, "range_of_the_like_atoms'_initial-state_shifts_from_this_one_eV": [0.0, 0.18], "correction_for_the_hole's_images_already_included_eV": 2.71}}, {"line": "C 1s", "atom": "C3", "which_is": "C in CH3Al, bonded to 3 H and Al", "atoms_like_it_with_itself": 1, "bond_lengths_ang": {"H": [1.09, 1.1, 1.1], "Al": [1.98]}, "height_over_the_clean_face's_outermost_heavy_atom_ang": 2.0, "binding_energy_eV": {"r²SCAN": 288.83, "HSE06": 288.86, "PBEsol": 288.93}, "shifts": [{"from": "free AlMe3's C bonded to 3 H and Al", "eV": {"r²SCAN": -0.62, "HSE06": -0.62, "PBEsol": -0.62}, "initial-state_part_in_r²SCAN_eV": 0.78, "final-state_part_in_r²SCAN_eV": -1.4}], "in_r²SCAN": {"bader_charge_without_and_with_the_hole_e": [-0.69, -1.34], "species'_gain_of_bader_electrons_with_the_hole": 0.17, "correction_for_the_hole's_images_already_included_eV": 2.68}}, {"line": "O 1s", "atom": "O4", "which_is": "surface O bonded to 3 Zn, and to Al of the species", "atoms_like_it_with_itself": 1, "bond_lengths_ang": {"Zn": [1.95, 2.06, 2.18], "species Al": [1.78]}, "height_over_the_clean_face's_outermost_heavy_atom_ang": -0.2, "binding_energy_eV": {"r²SCAN": 535.24, "HSE06": 535.11, "PBEsol": 535.4}, "shifts": [{"from": "the substrate's own line", "eV": {"r²SCAN": -0.23, "HSE06": -0.26, "PBEsol": -0.21}, "initial-state_part_in_r²SCAN_eV": -0.6, "final-state_part_in_r²SCAN_eV": 0.37}], "in_r²SCAN": {"bader_charge_without_and_with_the_hole_e": [-1.44, -0.88], "correction_for_the_hole's_images_already_included_eV": 2.42}}, {"line": "O 1s", "atom": "O5", "which_is": "surface O bonded to 3 Zn, and to Al of the species", "atoms_like_it_with_itself": 1, "bond_lengths_ang": {"Zn": [1.95, 1.99, 2.02], "species Al": [1.83]}, "height_over_the_clean_face's_outermost_heavy_atom_ang": -0.8, "binding_energy_eV": {"r²SCAN": 536.09, "HSE06": 536.02, "PBEsol": 536.2}, "shifts": [{"from": "the substrate's own line", "eV": {"r²SCAN": 0.62, "HSE06": 0.65, "PBEsol": 0.58}, "initial-state_part_in_r²SCAN_eV": 0.35, "final-state_part_in_r²SCAN_eV": 0.27}], "in_r²SCAN": {"bader_charge_without_and_with_the_hole_e": [-1.4, -0.88], "correction_for_the_hole's_images_already_included_eV": 2.39}}, {"line": "Zn 2p3/2", "atom": "Zn6", "which_is": "surface Zn bonded to 3 O, and to C of the species", "atoms_like_it_with_itself": 2, "bond_lengths_ang": {"O": [2.05, 2.14, 2.18], "species C": [1.95]}, "height_over_the_clean_face's_outermost_heavy_atom_ang": 0.3, "binding_energy_eV": {"r²SCAN": 1026.12, "HSE06": 1026.08, "PBEsol": 1026.09}, "shifts": [{"from": "the substrate's own line", "eV": {"r²SCAN": 0.02, "HSE06": -0.08, "PBEsol": 0.06}, "initial-state_part_in_r²SCAN_eV": 0.1, "final-state_part_in_r²SCAN_eV": -0.08}], "in_r²SCAN": {"bader_charge_without_and_with_the_hole_e": [1.06, 1.64], "range_of_the_like_atoms'_initial-state_shifts_from_this_one_eV": [0.0, 0.25], "correction_for_the_hole's_images_already_included_eV": 2.49}}, {"line": "O 1s", "atom": "O7", "which_is": "surface O bonded to 2 Zn, and to Al of the species", "atoms_like_it_with_itself": 1, "bond_lengths_ang": {"Zn": [1.9, 1.92], "species Al": [1.76]}, "height_over_the_clean_face's_outermost_heavy_atom_ang": 0.1, "binding_energy_eV": {"r²SCAN": 535.24, "HSE06": 535.12, "PBEsol": 535.39}, "shifts": [{"from": "the substrate's own line", "eV": {"r²SCAN": -0.23, "HSE06": -0.25, "PBEsol": -0.22}, "initial-state_part_in_r²SCAN_eV": -0.72, "final-state_part_in_r²SCAN_eV": 0.49}], "in_r²SCAN": {"bader_charge_without_and_with_the_hole_e": [-1.4, -0.84], "correction_for_the_hole's_images_already_included_eV": 2.42}}, {"line": "Zn 2p3/2", "atom": "Zn8", "which_is": "surface Zn bonded to 4 O", "atoms_like_it_with_itself": 1, "bond_lengths_ang": {"O": [1.9, 1.93, 1.94, 2.06]}, "height_over_the_clean_face's_outermost_heavy_atom_ang": -1.1, "binding_energy_eV": {"r²SCAN": 1026.49, "HSE06": 1026.53, "PBEsol": 1026.43}, "shifts": [{"from": "the substrate's own line", "eV": {"r²SCAN": 0.39, "HSE06": 0.36, "PBEsol": 0.4}, "initial-state_part_in_r²SCAN_eV": 0.47, "final-state_part_in_r²SCAN_eV": -0.08}], "in_r²SCAN": {"bader_charge_without_and_with_the_hole_e": [1.23, 1.81], "correction_for_the_hole's_images_already_included_eV": 2.36}}], "agreement_of_the_functionals": {"shifts_whose_sign_they_agree_on": 7, "shifts_whose_sign_they_disagree_on": 0, "other_shifts_within_0.1_eV_of_zero_in_one_or_more": 1, "their_mean_span": "0.08 eV, or 13% of the shifts' mean size"}, "clean_face's_top_atoms'_binding_energies_in_r²SCAN_eV": ["O bonded to 3 Zn, 0.0 Å deep: 534.74", "Zn bonded to 3 O, 0.3 Å deep: 1026.92", "Zn bonded to 4 O, 0.8 Å deep: 1025.75", "O bonded to 4 Zn, 1.0 Å deep: 535.83"], "structure": {"about": "In Å, with z along the outward normal. The atoms with lines are numbered, and the rest of the species and the slab's nearest atoms follow.", "cell_ang": [[12.903, 0.0, 0.0], [0.0, 10.392, 0.0], [0.0, 0.0, 23.0]], "atoms": ["Al1 0.00 0.00 0.00", "C2 1.78 -3.73 1.83", "C3 0.52 0.93 1.66", "O4 1.17 -1.22 -0.56", "O5 -0.12 1.39 -1.20", "Zn6 1.50 -3.32 -0.06", "O7 -1.52 -0.83 -0.30", "Zn8 -0.53 -1.95 -1.47", "H 0.61 0.16 2.43", "H -0.21 1.67 2.02", "H 1.50 1.45 1.70", "H 1.05 -4.47 2.16", "H 2.78 -4.15 1.98", "H 1.68 -2.84 2.45", "C -1.88 -3.45 1.85", "H -1.02 -2.81 2.02", "H -2.78 -2.85 1.98", "H -1.88 -4.25 2.59", "Zn -3.27 -0.67 -1.09", "O -0.19 -1.59 -3.34", "O -0.15 -3.85 -1.33", "Zn -1.82 -4.19 0.05", "Zn 2.95 -0.78 -1.21", "Zn -1.78 2.30 -0.74", "Zn 1.58 2.19 -0.52", "Zn -0.12 1.80 -3.18", "O 3.02 -3.86 -1.33", "Zn -0.11 -3.59 -3.38", "O -3.32 1.33 -1.29", "O 1.49 4.01 -0.35", "O -0.13 3.78 -3.16", "Zn -1.78 -0.77 -4.09", "O 3.03 1.22 -1.28", "Zn -0.02 4.56 -1.32", "Zn 3.11 4.59 -1.19", "O 3.06 -1.37 -3.15", "Zn 4.67 -3.12 -0.71", "O -3.33 -1.35 -3.05", "O -1.76 4.15 -0.50", "O 1.46 1.18 -4.12", "O -1.73 1.20 -4.11", "Zn 1.44 -0.80 -4.05"]}, "run_times": ["the ground state of a slab in VASP, in PBEsol and then r²SCAN and then HSE06, with its answer to a field (141 atoms): 3,274 s on 16 vCPUs (AMD EPYC).", "a core hole of a slab in VASP, in PBEsol and then r²SCAN and then HSE06, 8 runs (141 atoms): 1,661 to 2,503 s each on 16 vCPUs (AMD EPYC, Intel Xeon)."]}